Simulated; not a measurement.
{"formula": "ThP2", "space_group": "Pnma", "property": "orbital make-up of the electronic states", "method": {"name": "r²SCAN, with Löwdin's projections of the states", "program": "our DFT code", "known_error": "In our tests on 61 crystals, our DFT code and VASP agreed within 0.05 eV on a centre and 1 point on a share nine times in ten, but another choice of orbitals often changes a share by 10 to 60% of itself, and typically moves a centre by 0.1 eV, or by 0.3 for an early metal's d and 0.7 for a metal's p."}, "notes": ["Our DFT code projects the states on free atoms' orbitals, made orthogonal by Löwdin's method, and our own script averages over energy, so counts and shares are approximate.", "A shell's centre is the mean energy of the middle 80% of its filled states, over all its element's atoms, and its marks are the means around their 10% and 90% points. Its count includes its share of the bonds, so a formally empty shell has one too.", "Energies are from the Fermi level, and states are counted down to −12 eV, or −17 for Th 6d and P 3p. A shell may have gaps between its marks, so its centre is a mean and needn't be a level. Weight in a distant band can pull a mark far out, and the centre too.", "Densities of states are of both spins, and are converged to about 5%, except beside narrow peaks and in dips. Those at the Fermi level are averaged over about 0.1 eV, so beside a steep edge they take in its tail.", "The rest of the states lies in shells that aren't named, such as most elements' outer s, or in no orbital, as between the atoms. Most metals' empty p shells aren't projected on, so their neighbours' counts and shares take in part of that weight.", "The d shell of Th is wide enough to take in part of the neighbours' states, so its weight in the filled states and at the Fermi level can be too high.", "The f shell of Th is empty in the free atom, so its count is mixed in from other states, and its weight in the filled states and at the Fermi level depends much on the projection.", "These states are calculated without spin–orbit coupling, which would split Th 5f and Th 6d.", "The remaining notes are on the crystal's structure and ground state.", "A real form can lie above another if it is made at high pressure or temperature. DFT can also misrank two forms, as r²SCAN puts rutile above anatase, and hcp Co above bcc."], "caution": "The crystal's structure or ground state is in some doubt; see the notes after the results.", "values": {"filled_shells": {"Th 6d": {"electrons_per_atom": 2.6, "centre_eV": null, "lower_mark_eV": null, "upper_mark_eV": -1.2}, "Th 5f": {"electrons_per_atom": 0.6, "centre_eV": -1.73, "lower_mark_eV": -5.8, "upper_mark_eV": -0.6}, "P 3p": {"electrons_per_atom": 3.5, "centre_eV": -2.56, "lower_mark_eV": -5.5, "upper_mark_eV": -0.9}}, "states_at_the_fermi_level_per_eV_per_atom": 0.11, "mean_states_per_eV_per_atom_in_ranges_from_the_fermi_level": {"−1.5 to 0 eV": 0.62, "−0.3 to 0 eV": 0.14, "0 to 0.3 eV": 0.15, "0 to 1.5 eV": 0.24}, "shares_at_the_fermi_level_percent": {"P 3p": 51, "Th 6d": 22, "Th 5f": 17, "the rest": 10}, "states_at_the_fermi_level_per_eV_per_atom_of_its_element": {"Th 6d": 0.073, "Th 5f": 0.054, "P 3p": 0.082}}, "structure": {"cell": {"a": 7.246, "b": 3.868, "c": 9.422}, "sites": [["Th", "4c", 0.2007, 0.25, 0.1533], ["P", "4c", 0.0825, 0.25, 0.4612], ["P", "4c", 0.1035, 0.25, 0.8396]], "relaxed_in": "r²SCAN", "starting_structure": "a calculated one from the Materials Project"}, "ground_state": {"method": "r²SCAN", "program": "our DFT code", "energy_above_hull_meV_per_atom": 29, "magnetic_order": "none"}, "notes_on_the_results": {"notes": ["Part of Th 6d lies far down, among the s bands, which pull its lower mark down to −9.6 eV, and can pull its centre too, which comes out at −3.43 eV, so neither is given as a value.", "Within 1.5 eV of the Fermi level the density of states, per eV and atom and averaged over about 0.1 eV, is highest (0.97) at the lower end of that range. Within 1.5 eV of the Fermi level it is lowest (0.093) at +0.05 eV.", "The remaining notes are on the crystal's structure and ground state.", "Another structure of this formula, one built by analogy with a form of UP₂, in space group I4mm, lies 16 meV per atom below the crystal."]}, "run_times": {"this_property": ["Our DFT code, r²SCAN single point with density of states (12 atoms, 180 k-points, 1,071-point k-mesh for the density of states): 24 s on 16 vCPUs (AMD EPYC)."]}}